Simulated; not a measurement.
{"formula": "CaAgSbTe3", "space_group": "P2_1/m", "property": "point defect", "of": {"defect": "F on Te's site", "site": ["Te", "2e", 0.5792, 0.25, 0.3379]}, "method": {"name": "HSE06 supercell at one k-point, with the atoms held where r²SCAN+rVV10 left them after a search in PBEsol, and corrected for its size", "program": "VASP 6.6.1, with our DFT code for the band gap and the permittivities, and pydefect 0.10.1 for the correction"}, "notes": ["Charges from +1 to −3 were calculated, in a supercell of 48 atoms whose images lie 11.6 Å apart. There, at one mean-value k-point, away from Γ, VASP relaxed 21 defect structures with PBEsol, and then, with r²SCAN+rVV10, the best at each charge that the defect held. A relaxation stops, often at its first step in the second functional, once it is predicted to gain under 4 meV more in the first or 8 meV in the second, and that gain is counted. One that runs out of steps may have up to 50 meV left. The size correction (after Kumagai and Oba) uses a static permittivity of 28 to 100 by axis. Of three sites it is on the one that is lowest at a charge of +1, by 0.11 and 0.23 eV in PBEsol. Its other charges were started only there, and on another site its levels may differ.", "Only the nearest neighbours are listed, so longer bonds may be left out.", "The remaining notes are on the crystal's structure and ground state.", "r²SCAN+rVV10 puts Cu's and Ag's filled d levels too high, so such a compound's gap is typically 0.6 to 1.1 eV too narrow, and can close.", "With spin–orbit coupling a gap in r²SCAN+rVV10 is usually too narrow, so it needn't be nearer the real one than the gap without."], "values": {"host_band_gap_eV": 1.22, "stable_charges": [1, -1, -3], "transition_levels": [{"charges": "+1/-1", "above_valence_band_eV": 0.6, "below_conduction_band_eV": 0.61}, {"charges": "-1/-3", "above_valence_band_eV": 0.62, "below_conduction_band_eV": 0.59}]}, "structure": {"cell": {"a": 8.771, "b": 4.334, "c": 9.632, "beta": 102}, "sites": [["Ag", "2e", 0.0758, 0.25, 0.0797], ["Ca", "2e", 0.1802, 0.25, 0.7575], ["Sb", "2e", 0.6698, 0.25, 0.6532], ["Te", "2e", 0.0972, 0.25, 0.3831], ["Te", "2e", 0.5792, 0.25, 0.3379], ["Te", "2e", 0.7372, 0.25, 0.9901]], "relaxed_in": "r²SCAN+rVV10", "starting_structure": "a calculated one from the Alexandria database"}, "ground_state": {"method": "r²SCAN+rVV10", "program": "our DFT code", "energy_above_hull_meV_per_atom": 73, "magnetic_order": "none"}, "notes_on_the_results": {"notes": ["VASP then ran HSE06 on five of the defect's structures and on the perfect cell, with the atoms held. Those are the states that were stable in r²SCAN or might become so, and the hybrid hasn't tested any other charge. The valence-band top is the perfect cell's highest level, moved by r²SCAN's step from its k-point to the true top, and the gap of 1.2 eV is HSE06's by our DFT code. These values leave out spin–orbit coupling, which narrows the ground state's gap by 0.22 eV.", "As the Fermi level rises through the gap, the defect's charge goes from +1 to −1, then −3. (+1/−1) lies 0.60 eV above the valence-band top and 0.61 eV below the conduction-band bottom. It takes more than one electron at once (negative U), and there the charge 0 lies 0.30 eV higher. (−1/−3) lies 0.62 eV above the valence-band top and 0.59 eV below the conduction-band bottom. It takes more than one electron at once (negative U), and there the charge −2 lies 0.40 eV higher.", "Counting from the valence-band top, the study from r²SCAN+rVV10's energies, in the same gap, has (+1/−1) at 0.57 eV; (−1/−3) at 0.60 eV.", "At a charge of +1, it has 2 Ca at 2.19 Å, where Te had 3 Sb at 2.97 to 3.09 Å and 2 Ca at 3.29 Å (of which 3 Sb are now 3.41 to 3.98 Å away), and lies 1.0 Å off the site. At a charge of −1, it has 2 Ca at 2.19 Å, where Te had 3 Sb at 2.97 to 3.09 Å and 2 Ca at 3.29 Å (of which 3 Sb are now 3.63 to 3.76 Å away), and lies 1.3 Å off the site. At a charge of −3, it has 2 Ca at 2.28 Å and 1 Sb at 2.32 Å, where Te had 3 Sb at 2.97 to 3.09 Å and 2 Ca at 3.29 Å (of which 2 Sb are now 3.84 to 3.88 Å away), and lies 1.3 Å off the site, and one Sb atom has moved 1.6 Å towards the defect's site."], "on_the_method": {"known_error": "Twenty donors' levels were 0.13 eV from measured ones on average, but the eight deeper than 0.1 eV were 0.3 off and the worst 1.2."}}, "run_times": {"this_property": ["Our DFT code, r²SCAN single point, 2 runs (12 atoms): 12 s (30 k-points) and 23 s (120 k-points) on 4 vCPUs (AMD EPYC).", "Our DFT code, r²SCAN single point with band energies (12 atoms, 72 k-points, bands at 92 k-points): 21 s on 16 vCPUs (AMD EPYC).", "Our DFT code, r²SCAN single point with band energies, 3 runs (12 atoms): from 26 s (72 k-points, bands at 21 k-points) to 33 s (70 k-points, bands at 4 k-points) on 4 vCPUs, summing to 88 s.", "Our DFT code, HSE06 single point with band energies (12 atoms, 48 k-points, bands at 4 k-points): 3.1 min on 16 vCPUs (AMD EPYC).", "Our DFT code, HSE06 single point (12 atoms, 48 k-points): 1.9 min on 16 vCPUs (AMD EPYC).", "Our DFT code, r²SCAN DFPT Γ-point phonons, permittivity and Born charges with their ground state (12 atoms, 72 k-points, 216-point k-mesh for the density and further k-points of its own for the field's response): 8.4 min on 16 vCPUs (Intel Xeon).", "pydefect, finite-size charge corrections, 26 runs: 2 to 3 s each on 4 vCPUs, summing to 59 s.", "Its runs, timed or not, include those on the perfect crystal, and the semilocal search for the defect's structures."]}}